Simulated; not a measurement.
{"formula": "RbBF4", "space_group": "Pnma", "property": "Seebeck coefficient against doping and temperature", "of": {"carriers": "holes"}, "method": {"name": "Boltzmann equation at a constant relaxation time, on HSE06's bands with spin–orbit coupling, as our own script fitted them to its levels and r²SCAN's", "program": "Our DFT code and BoltzTraP2 26.3.1", "known_error": "In our only tests with gaps over 1 eV in r²SCAN, on three oxides and TiCoSb, whose gaps reach 2.2 eV, it fell short of all 14 measured coefficients, typically by a third. Our checks add no k-points between the lines that a note describes, so a value can occasionally be off by several times what they show, above all where many bands cross near an edge, as in a supercell."}, "notes": ["Each mass is that of one parabolic band with as many holes and the same conductivity or Seebeck coefficient.", "The values without an axis are for grains of all orientations side by side.", "While one sign of carrier conducts, the coefficient depends on how the relaxation time changes with energy, and not on its length. The second set of values has scattering in proportion to the density of states, which in doped crystals missed measurements by more, nearly always falling short, and sometimes had the wrong sign.", "Doping only moves the Fermi level in the static crystal's bands, which is crude at 10²¹ per cm³. Phonon drag and polarons are left out, and whether the crystal can be so doped or so heated isn't calculated.", "The remaining notes are on the crystal's structure and ground state.", "The gap of a halide in r²SCAN is typically 25 to 35% too narrow, by our tests."], "caution": "Some of these results are doubtful; see the notes after them.", "structure": {"cell": {"a": 9.089, "b": 5.514, "c": 7.246}, "sites": [["Rb", "4c", 0.1858, 0.25, 0.1601], ["B", "4c", 0.0617, 0.25, 0.6934], ["F", "4c", 0.173, 0.25, 0.5599], ["F", "4c", 0.4228, 0.25, 0.8882], ["F", "8d", 0.0772, 0.0428, 0.8057]], "relaxed_in": "r²SCAN", "starting_structure": "a calculated one from the Materials Project"}, "values": {"net_doping_per_cm3": [1e+18, 1e+19, 1e+20, 1e+21], "seebeck_coefficient_microvolt_per_K": {"300 K": [893, 695, 497, 299], "600 K": [948, 749, 551, 352], "900 K": [963, 764, 566, 367]}, "seebeck_coefficient_with_scattering_by_density_of_states_microvolt_per_K": {"300 K": [908, 710, 512, 315], "600 K": [966, 768, 569, 371], "900 K": [982, 784, 586, 387]}, "seebeck_coefficient_by_axis_microvolt_per_K": {"a": {"300 K": [871, 672, 474, 275], "600 K": [917, 719, 520, 322], "900 K": [942, 743, 545, 346]}, "b": {"300 K": [932, 734, 535, 338], "600 K": [970, 771, 573, 374], "900 K": [972, 774, 575, 376]}, "c": {"300 K": [871, 673, 474, 276], "600 K": [939, 740, 542, 344], "900 K": [963, 764, 566, 367]}}, "conductivity_over_relaxation_time_1e18_per_ohm_m_s": {"300 K": [0.00042, 0.0042, 0.042, 0.41], "600 K": [0.00031, 0.0031, 0.031, 0.31], "900 K": [0.00026, 0.0026, 0.026, 0.26]}, "conductivity_over_relaxation_time_by_axis_1e18_per_ohm_m_s": {"a": {"300 K": [0.00043, 0.0043, 0.043, 0.41], "600 K": [0.00025, 0.0025, 0.025, 0.25], "900 K": [0.00019, 0.0019, 0.019, 0.18]}, "b": {"300 K": [0.00047, 0.0047, 0.047, 0.46], "600 K": [0.00045, 0.0045, 0.045, 0.45], "900 K": [0.0004, 0.004, 0.04, 0.4]}, "c": {"300 K": [0.00037, 0.0037, 0.037, 0.35], "600 K": [0.00024, 0.0024, 0.024, 0.24], "900 K": [0.0002, 0.002, 0.02, 0.19]}}, "fermi_level_below_the_valence_band_top_eV": {"300 K": [-0.23, -0.17, -0.11, -0.05], "600 K": [-0.49, -0.37, -0.25, -0.13], "900 K": [-0.77, -0.59, -0.41, -0.23]}, "conductivity_mass_in_electron_masses": {"300 K": [66, 66, 67, 69], "600 K": [89, 89, 90, 91], "900 K": [110, 110, 110, 110]}, "seebeck_mass_in_electron_masses": {"300 K": [22, 22, 22, 22], "600 K": [17, 17, 17, 17], "900 K": [13, 13, 13, 12]}, "highest_power_factor_over_relaxation_time_1e10_W_per_m_K2_s": {"300 K": 3.7, "600 K": 3.9, "900 K": 3.5}, "doping_at_that_power_factor_per_cm3": {"300 K": 1e+21, "600 K": 1e+21, "900 K": 1e+21}, "seebeck_coefficient_at_that_power_factor_microvolt_per_K": {"300 K": 299, "600 K": 352, "900 K": 367}, "gap_of_these_bands_eV": 10.32}, "ground_state": {"method": "r²SCAN", "program": "our DFT code", "energy_above_hull_meV_per_atom": 0, "magnetic_order": "none"}, "notes_on_the_results": {"notes": ["The holes are so heavy that they may hop rather than move in bands, which the calculation assumes.", "The bands are r²SCAN's, corrected by a fit to HSE06's own levels at 36 k-points. Near the edges the fit misses a point that is left out of it by about 1 meV, on average.", "The bands have a gap of 10.32 eV, against a gap of 8.94 eV in r²SCAN with spin–orbit coupling.", "Within 0.3 eV of their top, the valence bands have maxima at the zone-boundary point k = (0, 0.5, 0.5) (one valley, shared by 2 bands), at the zone-boundary point k = (0, 0, 0.5) (one valley, shared by 2 bands, 0.04 eV lower), at Γ (one valley, shared by 2 bands, 0.05 eV lower), at the zone-boundary point k = (0.5, 0, 0.5) (one valley, shared by 2 bands, 0.11 eV lower) and further off at other points. Here k is in the reciprocal axes of the conventional cell. Valleys with a barrier of under 15 meV between them count as one. Where two bands cross, the interpolation can make the crossing look like a valley.", "The sums count the calculated bands' states within 1.2 eV of the band edges, with BoltzTraP2's limit on the Fermi function's argument (fd._FD_XMAX) set to 60. For the second set, our script finds the mean squared velocity at each energy in bins of 0.005 meV, on up to eight randomly shifted k-meshes.", "BoltzTraP2 interpolated the bands from 254 k-points that symmetry leaves distinct, and misses further points near the edges by about 1 meV. The crystal's lattice planes lie up to 9.1 Å apart, so each k-point near a band edge was put on a line of 12 across the zone, at right angles to those planes. As a check, the sums were repeated with lines of half as many, and with a Fourier series that is smoother from one line to the next, each time with other random shifts. That changes the given tables of Seebeck coefficients and conductivities by 3% or less, with a coefficient's size taken as at least 86 μV/K and at most 500.", "The highest power factor is sought among the dopings of 10¹⁷ to 10²¹ per cm³ that give the coefficient the carriers' own sign, and leave the Fermi level within 0.5 eV of the gap. At 300, 600 and 900 K it is still rising at one of those limits.", "The remaining notes are on the crystal's structure and ground state.", "Only estimates put some other structures of this formula higher, so one may still be lower. They rest partly on a stored DFT result in ABINIT's r²SCAN, shifted by a fit to the scale of our DFT code's r²SCAN, and partly on a structure that a learned potential relaxed, and DFT didn't."]}, "run_times": {"this_property": ["Our DFT code, r²SCAN+SOC single point with band energies, 5 runs (24 atoms, 36 k-points): from 14 s (bands at 6 k-points) to 34 s (bands at 65 k-points) on 16 vCPUs, summing to 2.0 min.", "Gaussian-process model of a hybrid's correction to the bands, 3 runs: 1 to 2 s each on 4 vCPUs (Intel Xeon), summing to 5 s.", "Our DFT code, HSE06+SOC single point with band energies, 3 runs (24 atoms, 12 k-points, light settings): from 47 s (bands at 9 k-points) to 62 s (bands at 12 k-points) on 32 vCPUs (AMD EPYC), summing to 2.8 min.", "Our DFT code, r²SCAN+SOC single point with band energies, 2 runs (24 atoms, 36 k-points, bands at 90 k-points): 46 s to 2.2 min each on 16 vCPUs (Intel Xeon).", "BoltzTraP2, band interpolation and Boltzmann transport, 3 runs (24 atoms, 26 bands): from 91 s (254 irreducible k-points) to 95 s (170 irreducible k-points) on 4 vCPUs (AMD EPYC), summing to 4.7 min.", "BoltzTraP2, band interpolation and search for valleys (24 atoms, 26 bands, 80 irreducible k-points): 7 s on 4 vCPUs (AMD EPYC).", "Together these used 3.2 vCPU-hours."]}}